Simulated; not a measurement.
{"formula": "K(HF)(H2PO4)", "space_group": "P2_1/c", "property": "relaxed structure and formation energy", "method": {"name": "r²SCAN", "program": "dft", "known_error": "On oxides and halides in our tests, it missed measured formation enthalpies by 0.07 eV per atom and volumes by 1% on average. Its competing phases and elements may have used one too. Put on one zero, their energies agreed within 0.13 meV per atom in nine of ten, but about one magnetic run in fifty ended in another state."}, "notes": ["The hull is built from a list of measured and predicted phases of these elements, in the same method. Most of those were relaxed by a learned potential and then loosely by DFT, which in a few left the potential's cell as it was.", "The formation energy leaves out zero-point energy, which matters with so much hydrogen.", "A label such as H1 counts that element's sites, in the structure's order.", "The gap in r²SCAN is typically 20 to 30% too narrow, by our tests."], "structure": {"cell": {"a": 6.166, "b": 12.117, "c": 6.985, "beta": 115.51}, "sites": [["K", "4e", 0.1417, 0.1326, 0.386], ["H", "4e", 0.0264, 0.6139, 0.7045], ["H", "4e", 0.4558, 0.7075, 0.2823], ["H", "4e", 0.4711, 0.5192, 0.3106], ["P", "4e", 0.3496, 0.6407, 0.5927], ["O", "4e", 0.0995, 0.6671, 0.5687], ["O", "4e", 0.3667, 0.6208, 0.3856], ["O", "4e", 0.4456, 0.5366, 0.7411], ["O", "4e", 0.475, 0.2386, 0.7889], ["F", "4e", 0.0262, 0.0752, 0.6934]], "relaxed_in": "r²SCAN", "before_relaxation": {"source": "a measured one from the Crystallography Open Database", "space_group": "P2_1/c", "cell": {"a": 6.19, "b": 12.073, "c": 7.074, "beta": 115.67}, "sites": [["K", "4e", 0.1482, 0.133, 0.3836], ["H", "4e", 0.031, 0.611, 0.734], ["H", "4e", 0.454, 0.7152, 0.266], ["H", "4e", 0.48, 0.516, 0.303], ["P", "4e", 0.3451, 0.6398, 0.5927], ["O", "4e", 0.0958, 0.6632, 0.5695], ["O", "4e", 0.3614, 0.621, 0.3882], ["O", "4e", 0.447, 0.5363, 0.7395], ["O", "4e", 0.4837, 0.2386, 0.7902], ["F", "4e", 0.014, 0.079, 0.6781]]}}, "values": {"formation_energy_eV_per_atom": -1.926, "energy_above_hull_meV_per_atom": 0, "cohesive_energy_eV_per_atom": 4.27, "band_gap_eV": 6.54, "gap_is_direct": true, "least_direct_gap_eV": 6.54, "density_g_per_cm3": 2.2, "volume_Å3_per_atom": 11.77, "magnetic_order": "none", "dimensions_of_bonding": 3, "is_polar": false, "nearest_neighbours_Å": {"H–O": 1.01, "H–F": 1.02, "P–O": 1.51, "K–F": 2.63}, "neighbours": {"K": "2 F at 2.63 and 2.69 Å and 7 O at 2.88 to 3.22 Å", "H1": "1 F at 1.02 Å and 1 O at 1.37 Å", "H2 and H3": "1 O at 1.01 to 1.02 Å, facing 1 O at 1.51 to 1.58 Å (O–H···O 171 to 175°)", "P": "4 O (2 at 1.51 and 2 at 1.58 Å)", "O1": "1 H at 1.37 Å, 1 P at 1.51 Å and 2 K at 2.90 and 2.93 Å", "O2": "1 H at 1.51 Å (bonded to another atom), 1 P at 1.51 Å and 1 K at 2.89 Å", "O3 and O4": "1 H at 1.01 to 1.02 Å, 1 P at 1.58 Å and 2 K at 2.88 to 3.22 Å", "F": "1 H at 1.02 Å and 2 K at 2.63 and 2.69 Å (K–F–K 107°)"}, "shortest_distances_of_other_pairs_Å": {"K–P": 3.41}, "lowest_mixture_of_other_formulas": [{"formula": "KH2PO4", "space_group": "Fdd2", "share_of_atoms": 0.72, "formation_energy_eV_per_atom": -1.964, "structure_is_from": "the Materials Project"}, {"formula": "(H3O)F", "space_group": "Pnma", "share_of_atoms": 0.2, "formation_energy_eV_per_atom": -1.333, "structure_is_from": "the Materials Project"}, {"formula": "KPF6", "space_group": "R-3", "share_of_atoms": 0.08, "formation_energy_eV_per_atom": -3.022, "structure_is_from": "the Materials Project"}], "energy_above_that_mixture_meV_per_atom": -4}, "measured": ["Measured at 250 K: a = 6.190 Å, b = 12.073 Å, c = 7.074 Å and β = 115.67° (Krupková et al., Acta Crystallographica C, 2003; COD 2013392). The relaxed volume is 1.1% smaller. In the measured cell, the relaxed fractional coordinates put every atom but H within 0.12 Å of its measured place, and every H within 0.21 Å. A measured place of H is often rough, above all where it was found with X-rays, which hardly see H and put it too near the atom that it is bonded to.", "Measured: volume 11.34 Å³/atom (150 K, diffraction).", "Measured: volume 11.53 Å³/atom (292 K, diffraction)."], "notes_on_the_results": {"notes": ["DFT reaches this structure both by itself and after a learned potential has taken the relaxation's first steps. No distortion of lower symmetry was looked for, except any that an order of spins or orbitals brings, so the crystal may be unstable against one.", "The formation energy is relative to bcc K, H₂ molecules, black P (measured enthalpies usually start from red P or else from white P, which lies higher), O₂ molecules and F₂ molecules.", "Another structure of this formula, a measured one (COD 2013394) in space group P2_1/c too, lies 1 meV per atom below the crystal, which counts as a tie, and its volume is about 4% smaller.", "The relaxed crystal is itself among the listed phases, one from the Materials Project, and the Materials Project or the COD lists a sample in its space group.", "No moments survive from a start with parallel spins.", "The band gap is direct, at Γ."]}, "run_times": {"relaxation_and_ground_state": ["The learned potential PET-MAD, first guess at the structure, which DFT may not use (40 atoms): 17 s on 4 vCPUs (AMD EPYC).", "r²SCAN single point, 3 runs (40 atoms): from 13 s (20 k-points, spin-polarised) to 18 s (108 k-points) on 16 vCPUs (AMD EPYC), summing to 45 s.", "r²SCAN relaxation, 2 runs (40 atoms, 20 k-points): 17 s (10 steps) and 19 s (7 steps) on 16 vCPUs (AMD EPYC).", "r²SCAN single point with band energies, 2 runs (40 atoms, 20 k-points): 9 s (bands at 5 k-points) and 23 s (bands at 80 k-points) on 16 vCPUs (AMD EPYC).", "Together these used 31 vCPU-minutes."]}}